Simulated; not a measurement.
{"formula": "ScZr5N4", "space_group": "C2/m", "property": "surface energy and work function", "of": {"face": "(0 0 1)", "terminations": ["Zr, with N at 0.43 Å and Zr at 1.05 Å beneath it as cut", "Zr, with Zr at 1.17 Å and N at 1.59 Å beneath it as cut"]}, "method": {"name": "r²SCAN on a slab", "program": "dft", "known_error": "In our r²SCAN tests, work functions were 0.2 eV too low on average and up to 0.7 (37 faces of 16 crystals), and five elements' mean surface energies within 21% of measurement; compounds' are untested."}, "notes": ["The surface stress is rough: in our test on one face of a metal, it went from 0.8 to 1.9 N/m with the mesh and the thickness.", "The cut breaks 35.3 Zr–Zr (3.23 to 3.51 Å), 8.8 Zr–N (2.33 Å) and 4.4 Sc–Zr (3.30 Å) bonds per nm², for the two new faces together.", "The slab's two sides differ, so its energy and stress are their means, and any pair of numbers is in the order of the terminations.", "The slab is bare and stoichiometric. A learned potential (PET-OMat) chose its cut and starting positions, from which r²SCAN relaxed it, with its middle held. A reconstruction may have been missed, and no other thickness was tried."], "values": {"mean_surface_energy_J_per_m2": 2.17, "work_function_eV": [3.78, 3.6], "mean_tensile_surface_stress_averaged_over_directions_N_per_m": 1.4, "outer_atoms_move_out_from_slab_middle_A": [{"Zr": -0.06}, {"Zr": -0.2}]}, "structure": {"cell": {"a": 13.84, "b": 3.278, "c": 6.591, "beta": 104.25}, "sites": [["Sc", "2a", 0, 0, 0], ["Zr", "2c", 0, 0, 0.5], ["Zr", "4i", 0.3316, 0, 0.6827], ["Zr", "4i", 0.3374, 0, 0.1528], ["N", "4i", 0.166, 0, 0.0833], ["N", "4i", 0.4963, 0, 0.7494]], "relaxed_in": "r²SCAN", "starting_structure": "a calculated one from the Alexandria database", "slab": {"atoms": 20, "thickness_A": 12.8, "surface_cell": {"a": 3.28, "b": 7.11, "gamma": 76.7}}}, "ground_state": {"method": "r²SCAN", "program": "dft", "energy_above_hull_meV_per_atom": 66, "magnetic_order": "none"}, "notes_on_the_results": {"notes": ["Another cut of this face gives 2.13 J/m²."]}, "run_times": {"this_property": ["The learned potential PET-OMat, first guess at the structure, which DFT may not use (10 atoms): 10 s on 4 vCPUs (AMD EPYC).", "The learned potential PET-OMat, screening and relaxations of candidate slabs, 4 runs (at most 112 atoms): from 21 s (1 face) to 4.2 min (17 faces) on 16 vCPUs, summing to 6.1 min.", "r²SCAN relaxation in a fixed cell, 5 runs (cell with vacuum): from 22 s (20 atoms, 66 k-points, 5 steps) to 95 s (60 atoms, 33 k-points, 7 steps) on 16 vCPUs, summing to 5.1 min.", "r²SCAN single point, 9 runs: from 21 s (20 atoms, 153 k-points, cell with vacuum) to 1.9 min (30 atoms, 119 k-points, cell with vacuum) on 16 vCPUs (AMD EPYC), summing to 7.6 min.", "r²SCAN single point (10 atoms, 1,530 k-points): 97 s on 4 vCPUs (Intel Xeon 6975P-C).", "Together these used 5.1 vCPU-hours.", "These runs were for 5 cuts of its faces together."]}}